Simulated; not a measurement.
{"property": "XPS core-level shifts at a defect", "host": "Hf₀.₅Zr₀.₅O₂ in hafnia's polar orthorhombic form, with Hf and Zr in alternate (001) planes", "formula": "HfZrO4", "space_group": "Pc", "defect": "a vacancy of O", "symbol": "v_O(+2)", "charge": 2, "series": ["Core-level shifts of the host's atoms around native defects in Hf₀.₅Zr₀.₅O₂ in hafnia's polar orthorhombic form, with Hf and Zr in alternate (001) planes"], "method": "Every value is calculated by DFT, and not measured, in the plane-wave PAW program VASP 6.6.1. The cell has 144 sites, on a lattice from r²SCAN in our DFT code, with one mean-value k-point, a cutoff of 410 eV and the PAW files Hf_sv_GW, O and Zr_sv. The start is the lowest state of this charge in an earlier search of many sites, shapes and spins, in r²SCAN and HSE06. Its relaxation is in the meta-GGA r²SCAN, as a closed shell. That state's bonds, charges and core levels are used to choose at most three atoms, within 5.5 Å of the defect. On that structure, r²SCAN, the screened hybrid HSE06 and the GGA PBEsol give each one's binding energy as the difference of two total energies (ΔSCF), without and with a whole core hole. Its electron leaves the cell, the valence electrons relax, and the atoms and the other core electrons are held. The hole has no spin, and there is no spin–orbit coupling. Such an energy holds a constant of the PAW file, so only its shift is given, from a reference in the same supercell. Our own code aligns each cell with the perfect one by its far atoms' core levels, and takes out the potential of a charged defect's images, as Kumagai and Oba's point charges (Phys. Rev. B 89, 195205) in the crystal's calculated static permittivity. Bader charges are from critic2, with the smooth valence density summed in the whole density's basins, so they can differ from all-electron ones. The warm-ups start from neutral atoms' density, which in a charged cell draws a harmless warning from VASP's mixer (BRMIX).", "definitions": "A positive shift is to a higher binding energy. It's that between two peaks of one sample, with one Fermi level, in the limit of few defects. A defect that moves the Fermi level also moves all the peaks together, which isn't counted. A charged defect's own potential is counted, with no screening by free carriers or by a nearby defect of the other sign. The initial-state part is from the Kohn–Sham core level in the ground state, and the screening part is the rest, which is negative where the electrons screen the hole better than at the reference. The final state is the one that an SCF with a closed shell reached, and there are no satellites, widths or intensities. Few atoms lie beside a dilute defect, so a shift doesn't show that its peak could be seen. A small v is a vacancy.", "lab_check": "This method missed its lab check, whose mark was a mean miss of 25%. On 36 shifts of a host's atom with one or two known bonds changed, r²SCAN's mean miss was 0.63 eV, or 56% of the measured shifts' mean size (59% in HSE06 and 52% in PBEsol). Of the 34 that were measured at 0.3 eV or more, it gave 33 the right sign and 1 almost no shift, but it gave the smaller shift of Si–H in silicon the wrong sign. All are lines of O, C, Si, Ge or As, so no metal's line was checked, and none was measured at a lone defect in a bulk crystal. They are of the same bond at a surface, at an interface or in a film, where its strain, screening and charge differ. Our shift was too large in 13 of the 14 where our defect was charged (mostly O–H), and too small in 15 of the 22 where it was neutral. On 6 shifts between two forms of a guest, mostly in heavily doped or implanted samples, r²SCAN's mean miss was 2.55 eV (89%), with every sign right. Most of that miss is from two shifts in SiO₂ between forms of opposite charge, which it made about 2.5 times too large.", "known_error": "In our tests in r²SCAN, a cell about twice as large moved 35 shifts at 16 charged defects by a mean 0.02 eV (1.5% of their mean size) and at most 0.08, and 12 shifts at 6 neutral ones by a mean 0.04 eV (6%) and at most 0.15, at a deep defect in silicon. A cutoff of 600 eV with harder PAW files for the light elements moved 20 shifts by a mean 0.01 eV (0.7%). Like atoms' core levels in the perfect cells differ by up to 0.04 eV, and mostly by under 0.01, so a shift of under 0.1 eV means little. Searching 61 defects again, with three times the random moves, found a lower state at 7 of their 183 stable charges (4%).", "notes": ["In our tests on a few gas molecules, this PAW file for Hf, with its frozen core, made Hf 4f shifts from the HfO₂ molecule's line about 0.3 eV (19%) larger than all-electron ΔSCF's in PySCF."], "lines": [{"line": "Hf 4f", "atom": "Hf2", "which": "the Hf whose bonds the defect changes most, or one of several such, which is on or near a site of its own, 2.3 Å from the nearest part of the defect", "neighbours_in_r²SCAN": "6 O at 2.04 to 2.17 Å", "Bader_charge_in_r²SCAN_e": 2.6, "against": "the line of Hf in the perfect crystal", "shift_eV": {"r²SCAN": 0.47, "HSE06": 0.51, "PBEsol": 0.46}, "agreement_between_methods": "The three methods agree on the sign. They span 0.05 eV, or 10% of their mean size.", "parts_in_r²SCAN_eV": {"initial_state": 0.48, "screening": -0.01}, "alignment_and_images_included_in_r²SCAN_eV": 0.24, "reference_sites_in_r²SCAN": [{"neighbours": "7 O at 2.04 to 2.25 Å", "Bader_charge_e": 2.66}]}, {"line": "O 1s", "atom": "O5", "which": "of the O at and around the defect, the one with the largest initial-state shift, which is on or near a site of its own, 2.4 Å from the nearest part of the defect", "neighbours_in_r²SCAN": "2 Hf at 2.09 to 2.10 Å and 1 Zr at 2.25 Å", "Bader_charge_in_r²SCAN_e": -1.35, "against": "the line of O on the same kind of site in the perfect crystal", "shift_eV": {"r²SCAN": 0.57, "HSE06": 0.59, "PBEsol": 0.53}, "shift_from_the_mean_line_of_all_its_sites_eV": {"r²SCAN": 0.35, "HSE06": 0.35, "PBEsol": 0.3}, "agreement_between_methods": "The three methods agree on the sign. They span 0.06 eV, or 11% of their mean size.", "parts_in_r²SCAN_eV": {"initial_state": 0.67, "screening": -0.1}, "alignment_and_images_included_in_r²SCAN_eV": 0.23, "reference_sites_in_r²SCAN": [{"share": 0.25, "neighbours": "2 Hf at 2.12 to 2.24 Å and 2 Zr at 2.15 to 2.26 Å", "Bader_charge_e": -1.34, "shift_from_the_mean_eV": 0.21}, {"share": 0.25, "neighbours": "2 Hf at 2.13 to 2.25 Å and 2 Zr at 2.13 to 2.26 Å", "Bader_charge_e": -1.34, "shift_from_the_mean_eV": 0.23}, {"is_this_atom's": true, "share": 0.25, "neighbours": "2 Hf at 2.04 to 2.13 Å and 1 Zr at 2.17 Å", "Bader_charge_e": -1.32, "shift_from_the_mean_eV": -0.22}, {"share": 0.25, "neighbours": "2 Zr at 2.04 to 2.16 Å and 1 Hf at 2.13 Å", "Bader_charge_e": -1.32, "shift_from_the_mean_eV": -0.22}]}, {"line": "Zr 3d", "atom": "Zr4", "which": "the Zr whose bonds the defect changes most, or one of several such, which is on or near a site of its own, 2.4 Å from the nearest part of the defect", "neighbours_in_r²SCAN": "6 O at 2.02 to 2.19 Å", "Bader_charge_in_r²SCAN_e": 2.63, "against": "the line of Zr in the perfect crystal", "shift_eV": {"r²SCAN": 0.31, "HSE06": 0.34, "PBEsol": 0.31}, "agreement_between_methods": "The three methods agree on the sign. They span 0.03 eV, or 9% of their mean size.", "parts_in_r²SCAN_eV": {"initial_state": 0.31, "screening": 0.0}, "alignment_and_images_included_in_r²SCAN_eV": 0.23, "reference_sites_in_r²SCAN": [{"neighbours": "7 O at 2.04 to 2.26 Å", "Bader_charge_e": 2.67}]}], "structure_in_r²SCAN": {"shape": "A 3-fold site of O is empty. The empty site of O is of kind 3 of 4, which has 2 Hf at 2.04 to 2.14 Å and 1 Zr at 2.17 Å in the perfect crystal.", "largest_force_eV_per_Å": 0.02, "triplet_above_the_closed_shell_at_this_structure_and_k_point_eV": 4.06, "nearest_and_most_shifted_atoms": {"columns": "atom, x, y and z (Å from the defect's middle), Bader charge (e), and initial-state shift (eV; Hf 4f, O 1s and Zr 3d) from its own site in the perfect crystal, or for one of the defect's own atoms from its reference", "rows": ["O1 -0.667 -2.033 -0.536 -1.36 +0.64", "Hf2 1.000 1.890 0.827 +2.60 +0.48", "Hf3 -1.930 -1.091 0.799 +2.61 +0.18", "Zr4 0.655 -1.090 -2.002 +2.63 +0.31", "O5 2.344 0.566 -0.067 -1.35 +0.67", "O6 -1.084 0.082 2.277 -1.34 +0.56", "O7 -2.554 0.616 -0.065 -1.33 +0.36", "O8 -0.597 2.533 -0.500 -1.36 +0.43", "O9 -1.139 -0.025 -2.543 -1.32 +0.26", "O10 1.917 -2.015 -0.589 -1.34 +0.34", "O11 1.445 0.711 2.507 -1.32 +0.29", "O12 1.425 0.676 -2.601 -1.31 +0.26", "O13 -0.536 -2.388 1.971 -1.34 +0.28", "Zr14 -2.046 1.661 -1.856 +2.67 +0.20", "Zr15 0.563 -1.000 3.234 +2.68 +0.36", "O16 -0.455 2.749 2.028 -1.33 +0.29", "O17 2.179 3.085 1.985 -1.31 +0.64", "O18 -3.169 -2.061 2.033 -1.32 +0.51", "O19 2.164 -2.031 -3.149 -1.33 +0.49", "Zr20 -2.056 -3.377 -1.792 +2.68 +0.48"]}, "primitive_cell_Å": ["0.0000 5.0511 0.0000", "-0.0077 0.0000 5.0781", "5.2654 0.0000 -0.0080"], "supercell_matrix": [[-2, 1, -1], [1, -2, -1], [-1, -2, 1]], "nearest_image_Å": 12.5}, "run_times": ["r²SCAN relaxation in VASP, with core levels and a triplet's single point (143 atoms): 962 s on 16 vCPUs (AMD EPYC).", "r²SCAN relaxation of the perfect cell in VASP, with core levels (144 atoms): 748 s on 16 vCPUs (AMD EPYC).", "r²SCAN single point in VASP, and its Bader charges in critic2, 2 runs (143 to 144 atoms): 189 to 243 s each on 16 vCPUs (AMD EPYC).", "r²SCAN single points without a core hole and with each, in VASP, from a semilocal warm-up, 4 runs (143 to 144 atoms): 438 to 1,071 s each on 16 vCPUs (AMD EPYC, Intel Xeon).", "HSE06 single point without a core hole, in VASP, from a semilocal warm-up, 2 runs (143 to 144 atoms): 946 to 1,276 s each on 16 vCPUs (AMD EPYC, Intel Xeon).", "HSE06 single point with a core hole, in VASP, from a semilocal warm-up, 9 runs (143 to 144 atoms): 953 to 1,644 s each on 16 vCPUs (AMD EPYC, Intel Xeon).", "PBEsol single points without a core hole and with each, in VASP, from a semilocal warm-up, 4 runs (143 to 144 atoms): 208 to 718 s each on 16 vCPUs (AMD EPYC).", "PBEsol single point without a core hole, in VASP, from a semilocal warm-up (144 atoms): 122 s on 16 vCPUs (AMD EPYC)."]}